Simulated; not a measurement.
{"formula": "LaMg2GaSn", "space_group": "I4mm", "property": "plasma frequency and Fermi velocity", "method": {"name": "r²SCAN", "program": "The DFT code and BoltzTraP2 26.3.1", "known_error": "In our tests on 28 metals, its plasma frequencies missed the measured ones by 13% in the median and were mostly too high, most of all in the magnets Fe and FeSn, at 1.7 and 2.6 times the measured."}, "notes": ["BoltzTraP2 interpolated the bands from 1066 irreducible k-points. The sums over the Fermi surface are at 300 K, without spin–orbit coupling. The plasma frequency is Drude's, unscreened. All electrons are taken to have one mean free path λ, which isn't calculated. Correlations that make electrons heavier are left out."], "values": {"plasma_frequency_eV": 3.72, "rms_fermi_velocity_1e5_m_per_s": 4.34, "resistivity_times_mean_free_path_1e-16_ohm_m2": 17.5, "lowest_plasma_frequency_eV": 3.17, "highest_plasma_frequency_eV": 4.63, "resistivity_times_mean_free_path_along_best_axis_1e-16_ohm_m2": 10.6, "resistivity_times_mean_free_path_along_worst_axis_1e-16_ohm_m2": 26.0}, "structure": {"cell": {"a": 4.516, "c": 12.128}, "sites": [["La", "2a", 0, 0, 0], ["Mg", "4b", 0, 0.5, 0.2394], ["Ga", "2a", 0, 0, 0.6109], ["Sn", "2a", 0, 0, 0.3919]], "relaxed_in": "r²SCAN", "starting_structure": "a calculated one from the Open Quantum Materials Database"}, "ground_state": {"method": "r²SCAN", "program": "dft", "energy_above_hull_meV_per_atom": 20, "magnetic_order": "none"}, "notes_on_the_results": {"notes": ["The plasma frequency is 3.17 eV in the ab plane and 4.63 along c, with a root mean square of 3.72. On their own k-mesh, these sums have 0.69 states per eV and atom at the Fermi level.", "The resistivity times λ is 26.0 × 10⁻¹⁶ Ω m² in the ab plane and 10.6 along c, with a harmonic mean of 17.5."]}, "run_times": {"this_property": ["r²SCAN single point with band energies, 5 runs (5 atoms, 400 k-points): from 14 s (bands at 65 k-points) to 29 s (bands at 320 k-points) on 4 vCPUs (AMD EPYC), summing to 1.9 min.", "r²SCAN single point with band energies, 2 runs (5 atoms, 400 k-points): 8 s (bands at 387 k-points) and 15 s (bands at 1,066 k-points) on 16 vCPUs (AMD EPYC).", "BoltzTraP2, band interpolation and Boltzmann transport, 4 runs (5 atoms, 5 bands): from 6 s (65 irreducible k-points) to 13 s (1,066 irreducible k-points) on 4 vCPUs (AMD EPYC), summing to 34 s.", "Together these used 16 vCPU-minutes."]}}